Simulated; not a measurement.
{"material": "amorphous GeO₂", "defect": "interstitial Li", "method": "These results are calculated by density functional theory, in the hybrid HSE06 unless a key names another functional. The film is modelled by 6 periodic cells, with no surface, which were chosen from 11 for a low energy and a wide gap. First the learned potential PET-MAD-S 1.6 quenched them from the melt at about 60 K/ps, with springs to keep hot anions from pairing. r²SCAN then aged each by keeping whichever of over 100 local disturbances lowered it, and r²SCAN+rVV10 relaxed it to zero stress. Plain r²SCAN then relaxed its atoms once more. Each site is a random hollow of a cell. The film only relaxes about the defect, and isn't melted or annealed with it, so an impurity that was there during growth may be bonded otherwise. The search can move the defect by a bond or more, and to another place at each charge. Our plane-wave PAW DFT code relaxed each charge at fixed volume and spin, first in r²SCAN (500 eV) from distorted starts and from the neighbouring charges' structures, and then in HSE06 (450 eV) from the best of those, at the k-point (¼, ¼, ¼), with Γ too for the band edges. Spin–orbit coupling and zero-point motion are left out. Charged cells have Kumagai and Oba's correction, and vertical levels that of Gake et al., both in our own code, with the film's dielectric constants from perturbation theory in r²SCAN, at Γ in one to three of its cells.", "known_error": "In our tests, mostly on vacancies, H and main-group guests in oxides and nitrides, a site's thermodynamic level in HSE06 moved by 0.05 eV in VASP at the same structures (root mean square), by 0.2 in a cell four times as large, and by 0.2 with 60% more starts, which moved a mean of six sites by 0.1. Most hardly moved, and a few by 1 eV or more. Those starts moved HSE06's vertical levels by 0.4 eV, and formation energies in both HSE06 and r²SCAN by 0.2, apart from two sites in Si₃N₄. Where we compared them, HSE06's gaps of such cells lay from about 1.5 eV under measured ones (SiO₂ and AlN) to about 1 over (Nb₂O₅), so whether a level near an edge is in a real film's gap isn't settled.", "check_against_measurements": "In HSE06, eleven vertical levels in amorphous oxides were 0.9 eV from measured absorption, photoemission and detrapping energies (root mean square), which misses our bar of 0.6, though an absorption also has the attraction that these leave out. The error in a change was 1.2 eV, against 2.1 for predicting none. HSE06's thermodynamic levels in two silicate glasses failed against redox potentials in melts: under 80% of pairs were in order, and changes were worse than predicting none. A melt compensates each charge and these cells don't, and the errors follow the defect's charge, by about 1 eV for each unit.", "definitions": "A level is the Fermi level at which two relaxed charges are equal in energy, whatever barrier lies between them. A vertical level keeps the atoms of its first charge, and has no attraction between electron and hole. Each method's edges are its own highest filled and lowest empty levels of the same cell with nothing added. They can be tail states, and they and the film's own traps can lie on the miscoordinated atoms that a fast quench leaves. U is the level at which a charge gains an electron less that at which it loses one. It is given only at sites where every carrier is on or beside the defect, and the spin on the Li changes in both steps with no bond between anions made or broken, so its mean needn't be the difference of the mean levels. A carrier counts as spread if under about half of it lies in a sphere of 15 atoms' volume. So small a cell can't hold a shallow, hydrogen-like state. A state with no unpaired electron is spin-restricted. Each method has its own state of each charge, which is the lowest that it found, except that one with a spread carrier has to be 0.7 eV lower to count, and one with a carrier trapped elsewhere 0.5 eV. Charges that weren't tried can be lower, as the film itself can trap further carriers. A bond is any contact within 0.45 Å of the covalent radii's sum that no third atom bridges at over 80°. Formation energies have the Fermi level at the method's own valence edge, and exchange atoms with bcc Li. They leave out what the glass itself gained, where undoing the defect shows a gain. If the Li held all the change, its formal valence would be the charge. An atom's spin or share is that in its Voronoi cell.", "charges_tried": ["+1", "0"], "site": "1 of 6", "place_angstrom": [2.96, 2.89, 3.77], "the_host_cells_atoms_by_number_of_bonds_in_r2scan": {"Ge": {"4": 36}, "O": {"2": 72}}, "structure_before_relaxing_made_from_the_r2scan_host": {"lattice_angstrom": [[11.444, -0.068, -0.373], [-0.068, 12.42, 0.459], [-0.373, 0.459, 12.699]], "positions_angstrom": {"Ge1": [3.76, 1.46, 8.54], "Ge2": [0.64, 10.19, 10.14], "Ge3": [9.76, 11.11, 5.65], "Ge4": [7.08, 12.01, 9.67], "Ge5": [5.91, 4.74, 8.58], "Ge6": [6.96, 0.12, 1.42], "Ge7": [3.32, 8.8, 7.38], "Ge8": [0.88, 7.41, 3.14], "Ge9": [10.49, 8.45, 7.55], "Ge10": [5.76, 1.45, 11.22], "Ge11": [6.03, 5.96, 5.7], "Ge12": [4.54, 4.21, 11.34], "Ge13": [0.27, 11.69, 3.42], "Ge14": [8.16, 3.76, 5.12], "Ge15": [1.44, 3.83, 12.11], "Ge16": [4.86, 7.42, 12.42], "Ge17": [2.68, 9.98, 2.54], "Ge18": [5.54, 9.24, 9.69], "Ge19": [11.09, 4.19, 6.23], "Ge20": [-0.17, 1.21, 6.78], "Ge21": [9.24, 10.26, 10.93], "Ge22": [9.39, 7.96, 2.38], "Ge23": [6.57, 2.08, 7.36], "Ge24": [7.41, 10.18, 3.67], "Ge25": [11.04, 1.77, 0.88], "Ge26": [1.26, 6.89, 6.11], "Ge27": [7.54, 7.35, 8.1], "Ge28": [8.21, 2.91, 2.11], "Ge29": [0.89, 6.27, 0.23], "Ge30": [9.81, 11.58, 0.73], "Ge31": [2.2, 9.34, 12.5], "Ge32": [4.9, 8.51, 4.62], "Ge33": [7.41, 5.89, 1.35], "Ge34": [0.74, 2.91, 9.08], "Ge35": [9.13, 7.42, 12.09], "Ge36": [1.94, 11.64, 7.79], "O37": [2.0, 11.35, 3.38], "O38": [0.73, 11.54, 9.04], "O39": [10.75, 7.72, 3.42], "O40": [8.85, 8.56, 10.79], "O41": [8.56, 11.0, 12.35], "O42": [9.99, 7.98, 0.74], "O43": [-0.13, 2.69, 5.87], "O44": [2.2, 10.05, 10.9], "O45": [10.34, 1.03, 12.32], "O46": [4.0, 8.82, 8.98], "O47": [7.2, 0.84, 10.44], "O48": [-0.19, 7.68, 6.62], "O49": [9.27, 7.39, 8.2], "O50": [3.12, 3.36, 11.92], "O51": [4.82, 2.18, 7.36], "O52": [8.93, 3.19, 3.67], "O53": [0.53, 3.16, 10.78], "O54": [8.59, 9.48, 2.59], "O55": [8.43, 6.52, 2.62], "O56": [9.79, 12.65, 6.44], "O57": [5.65, 8.4, 11.22], "O58": [6.99, 0.42, 7.7], "O59": [0.75, 5.27, 5.72], "O60": [0.22, 4.37, 8.26], "O61": [11.0, 10.74, 1.7], "O62": [6.97, 1.68, 2.2], "O63": [11.59, 8.7, 8.89], "O64": [5.23, 5.09, 7.0], "O65": [6.9, 4.88, 4.66], "O66": [10.4, 6.26, 11.86], "O67": [4.81, 5.71, 12.12], "O68": [1.22, 12.79, 6.71], "O69": [9.61, 2.77, 1.06], "O70": [6.83, 8.86, 8.59], "O71": [6.88, 6.09, 9.13], "O72": [2.57, 7.23, 7.22], "O73": [4.83, 6.77, 4.71], "O74": [4.55, 9.16, 6.2], "O75": [8.69, -0.15, 1.33], "O76": [0.0, 0.98, 2.76], "O77": [1.9, 7.39, 4.55], "O78": [6.58, 8.83, 4.34], "O79": [4.05, 9.3, 3.34], "O80": [2.1, 10.03, 7.13], "O81": [0.99, 2.8, 0.84], "O82": [7.37, 2.39, 5.86], "O83": [7.71, 6.5, 12.42], "O84": [2.35, 2.47, 8.58], "O85": [0.73, 8.37, 12.38], "O86": [6.99, 3.35, 8.51], "O87": [9.37, 4.56, 6.12], "O88": [4.39, 1.25, 10.16], "O89": [9.79, 9.9, 6.9], "O90": [6.29, 11.24, 2.87], "O91": [8.56, 11.1, 9.56], "O92": [7.15, 7.08, 6.42], "O93": [11.1, 10.93, 4.53], "O94": [5.89, 3.14, 11.66], "O95": [1.48, 8.75, 2.23], "O96": [4.52, 4.48, 9.6], "O97": [3.01, 10.24, 0.84], "O98": [10.94, 10.61, 10.99], "O99": [3.29, 8.02, 12.79], "O100": [8.21, 11.12, 4.89], "O101": [0.92, 6.08, 1.99], "O102": [5.96, 0.07, 0.0], "O103": [3.44, 12.25, 8.41], "O104": [5.73, 10.94, 10.03], "O105": [7.15, 4.21, 1.62], "O106": [1.58, 5.57, 12.19], "O107": [-0.32, 1.65, 8.48], "O108": [6.05, 6.98, 1.27], "Li109": [2.96, 2.89, 3.77]}}, "gap_in_hse06_ev": 5.41, "gap_in_r2scan_ev": 4.13, "levels": [{"charges": "+1/0", "above_valence_edge_in_hse06_ev": 5.32, "below_conduction_edge_in_hse06_ev": 0.08, "above_valence_edge_in_r2scan_ev": 4.28, "notes_on_hse06": ["Here the spin changes on the atoms beside the Li, and hardly on the Li itself."]}], "vertical_levels": [{"from_charge": "0", "to_charge": "+1", "above_valence_edge_in_hse06_ev": 3.24, "below_conduction_edge_in_hse06_ev": 2.17}], "states_in_hse06": [{"charge": "+1", "unpaired_electrons": 0, "lowest_of_the_charges_tried_at_fermi_levels": "below 5.32 eV", "formation_energy_in_r2scan_ev": -5.38, "correction_included_in_hse06_ev": 0.34, "bonds_of_the_added_Li": "O at 1.89, O at 1.95, O at 1.97 Å", "unpaired_electrons_tried_in_either_method": [0], "starts": {"HSE06": 3, "r²SCAN": 7}, "largest_force_ev_per_angstrom": 0.008, "relaxed_positions_of_atoms_that_moved_over_0.15_angstrom": {"Ge20": [-0.15, 1.12, 6.92], "O37": [2.0, 11.48, 3.3], "O48": [-0.2, 7.48, 6.7], "O95": [1.37, 8.89, 2.41], "Li109": [-0.77, 2.28, 4.16]}}, {"charge": "0", "unpaired_electrons": 1, "carriers": "on or beside the defect", "lowest_of_the_charges_tried_at_fermi_levels": "above 5.32 eV", "formation_energy_in_r2scan_ev": -1.1, "bonds_of_the_added_Li": "O at 1.86, O at 1.90, O at 1.98 Å", "atoms_with_most_spin": [{"atom": "Ge25", "spin": 0.37, "from_the_added_atom_angstrom": 2.8, "bonds": "O at 1.80, O at 1.82, O at 1.90, O at 2.03 Å"}, {"atom": "O69", "spin": 0.17, "from_the_added_atom_angstrom": 3.3, "bonds": "Ge at 1.72, Ge at 1.90 Å"}, {"atom": "O76", "spin": 0.1, "from_the_added_atom_angstrom": 1.9, "bonds": "Ge at 1.75, Li at 1.86, Ge at 2.03 Å"}], "other_minima": [{"uncorrected_energy_over_this_in_hse06_ev": -0.12, "unpaired_electrons": 1, "carriers": "some trapped elsewhere in the film"}], "unpaired_electrons_tried_in_either_method": [1], "starts": {"HSE06": 5, "r²SCAN": 14}, "largest_force_ev_per_angstrom": 0.023, "relaxed_positions_of_atoms_that_moved_over_0.15_angstrom": {"Ge25": [10.98, 2.04, 1.02], "Ge28": [8.0, 2.96, 1.98], "Ge30": [9.85, 11.74, 0.83], "O39": [10.73, 7.57, 3.45], "O41": [8.65, 11.16, 12.42], "O45": [10.39, 1.19, 12.51], "O52": [8.85, 3.1, 3.57], "O62": [6.79, 1.71, 2.17], "O67": [4.89, 5.78, 12.02], "O69": [9.26, 2.83, 0.82], "O76": [-0.07, 0.97, 3.03], "O93": [11.13, 10.79, 4.61], "O99": [3.28, 8.04, 12.64], "O105": [6.94, 4.32, 1.74], "Li109": [-0.88, 2.2, 4.16]}}]}